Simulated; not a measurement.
{"formula": "Sc2MnFe5B2", "space_group": "P4/mbm", "property": "plasma frequency and Fermi velocity", "method": {"name": "r²SCAN", "program": "The DFT code and BoltzTraP2 26.3.1", "known_error": "In our tests on 28 metals, its plasma frequencies missed the measured ones by 13% in the median and were mostly too high, most of all in the magnets Fe and FeSn, at 1.7 and 2.6 times the measured."}, "notes": ["BoltzTraP2 interpolated the bands from 240 irreducible k-points. The sums over the Fermi surface are at 300 K, without spin–orbit coupling. The plasma frequency is Drude's, unscreened. All electrons are taken to have one mean free path λ, which isn't calculated. Correlations that make electrons heavier are left out.", "These are the figures of the magnetic order that is given, and can change much with that order.", "The remaining notes are on the crystal's structure and ground state.", "r²SCAN puts the magnetic metals Cr, Fe and Co too low in energy beside many of their compounds, so one that has been made can seem unstable, most of all where that element is among its competing phases.", "r²SCAN can give a metal moments that are too large, or that the real one lacks, and can choose the wrong order."], "structure": {"cell": {"a": 8.765, "c": 3.115}, "sites": [["Sc", "4g", 0.1716, 0.6716, 0], ["Mn", "2a", 0, 0, 0], ["Fe", "2c", 0, 0.5, 0.5], ["Fe", "8j", 0.0682, 0.2176, 0.5], ["B", "4g", 0.377, 0.877, 0]], "relaxed_in": "r²SCAN", "starting_structure": "a calculated one from the Alexandria database"}, "values": {"plasma_frequency_eV": 3.04, "rms_fermi_velocity_1e5_m_per_s": 3.18, "resistivity_times_mean_free_path_1e-16_ohm_m2": 19.3, "lowest_plasma_frequency_eV": 2.36, "highest_plasma_frequency_eV": 4.09, "resistivity_times_mean_free_path_along_best_axis_1e-16_ohm_m2": 12.0, "resistivity_times_mean_free_path_along_worst_axis_1e-16_ohm_m2": 27.9, "spin_polarisation_of_current_percent": 42}, "ground_state": {"method": "r²SCAN", "program": "dft", "energy_above_hull_meV_per_atom": 165, "magnetic_order": "ferromagnetic"}, "notes_on_the_results": {"notes": ["The plasma frequency is 2.36 eV in the ab plane and 4.09 along c, with a root mean square of 3.04.", "The resistivity times λ is 27.9 × 10⁻¹⁶ Ω m² in the ab plane and 12.0 along c, with a harmonic mean of 19.3.", "The mean plasma frequency is 2.56 eV for the majority spin and 1.64 eV for the minority spin, which add in squares. In these sums the two spins have 0.12 and 0.29 states per eV and atom, with root-mean-square velocities of 4.93 and 2.05 × 10⁵ m/s. With one relaxation time, the current's spin polarisation is 42%, in favour of the majority spin."]}, "run_times": {"this_property": ["r²SCAN single point with band energies, 7 runs (20 atoms, 352 k-points, spin-polarised): from 52 s (bands at 50 k-points) to 1.9 min (bands at 160 k-points) on 16 vCPUs (Intel Xeon), summing to 9.6 min.", "BoltzTraP2, band interpolation and Boltzmann transport, 3 runs (20 atoms): from 6 s (24 bands, 50 irreducible k-points) to 8 s (25 bands, 240 irreducible k-points) on 4 vCPUs (Intel Xeon), summing to 21 s.", "Together these used 2.6 vCPU-hours."]}}